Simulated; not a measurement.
{"formula": "La3Au3Bi4", "space_group": "I-43d", "property": "point defect", "of": {"defect": "Zr on La's site"}, "method": {"name": "DD-RSH-CAM supercell at one k-point, with the atoms held where r²SCAN+rVV10 left them after a search in PBEsol, and corrected for its size", "program": "VASP 6.6.1, with our DFT code for the band gap and the permittivities, and pydefect 0.10.1 for the correction", "known_error": "Seventeen donors' levels were 0.19 eV from measured ones on average, but the six deeper than 0.1 eV were 0.4 off and the worst 1.7."}, "notes": ["Charges from +1 to −1 were calculated, in a supercell of 60 atoms whose images lie 10.3 Å apart. There, at one mean-value k-point, away from Γ, VASP relaxed ten defect structures with PBEsol, and then, with r²SCAN+rVV10, the best at each charge that the defect held. A relaxation stops, often at its first step in the second functional, once it is predicted to gain under 4 meV more in the first or 8 meV in the second, and that gain is counted. One that runs out of steps may have up to 50 meV left. The size correction (after Kumagai and Oba) uses a static permittivity of 34.", "Only the nearest neighbours are listed, so longer bonds may be left out.", "A shallow level's depth isn't the hybrid's own, since the model takes its mass and permittivity from the study in r²SCAN.", "The remaining notes are on the crystal's structure and ground state.", "The ground state's band edges weren't searched for again with spin–orbit coupling, so its gap with that may be too wide. The ground state's two gaps alone don't show whether spin–orbit coupling has inverted the bands.", "Without spin–orbit coupling, the gap in r²SCAN+rVV10 of a compound of Pb, Bi or Po can be far wider than the real one, as it is in PbTe and Bi₂Te₃.", "With spin–orbit coupling a gap in r²SCAN+rVV10 is usually too narrow, unless the bands are inverted, so it needn't be nearer the real one than the gap without."], "caution": "Some of these results are doubtful; see the notes after them.", "structure": {"cell": {"a": 10.334}, "sites": [["La", "12a", 0.375, 0, 0.25], ["Au", "12b", 0.875, 0, 0.25], ["Bi", "16c", 0.0874, 0.0874, 0.0874]], "relaxed_in": "r²SCAN+rVV10", "starting_structure": "a calculated one from the Materials Project"}, "values": {"host_band_gap_eV": 0.57, "stable_charges": [1, 0], "transition_levels": [{"charges": "+1/0", "above_valence_band_eV": 0.57, "below_conduction_band_eV": 0.0, "kind": "shallow donor"}]}, "ground_state": {"method": "r²SCAN+rVV10", "program": "our DFT code", "energy_above_hull_meV_per_atom": 0, "magnetic_order": "none"}, "notes_on_the_results": {"notes": ["VASP then ran DD-RSH-CAM on two of the defect's structures and on the perfect cell, with the atoms held. Those are the states that were stable in r²SCAN or might become so, with any other spin that lay lowest in PBEsol but that neither of the two could hold, and the hybrid hasn't tested any other charge. The valence-band top is the perfect cell's highest level, moved by r²SCAN's step from its k-point to the true top, and the gap of 0.6 eV is DD-RSH-CAM's by our DFT code. These values leave out spin–orbit coupling, which narrows the ground state's gap by 0.20 eV. DD-RSH-CAM's share of exact exchange falls from 100% at short range to 4% at long range, which is the inverse of the crystal's electronic permittivity, and is half way between at 0.4 Å. Where a band edge is made of d levels whose shell isn't full, DD-RSH-CAM's gap can be far too wide: by 1 to 3 eV in the monoxides from MnO to NiO (Liu et al., 2020, J. Phys.: Condens. Matter 32, 015502). In our tests it is 0.7 eV too wide in TiO₂, whose shell is empty, and in LiCoO₂, whose cobalt has no moment, it is 6.5 eV where HSE06 gives 4.2.", "As the Fermi level rises through the gap, the defect's charge goes from +1 to 0. (+1/0) is shallow: no deeper state of its electron was found, and a hydrogen-like model with a calculated band mass of 0.21 free-electron masses binds it by under 0.01 eV. No negative state was found to be stable in the gap.", "Counting from the valence-band top, the study from r²SCAN+rVV10's energies, in HSE06's gap of 0.8 eV, has (+1/0) shallow, under 0.01 eV from the conduction-band bottom by a hydrogen-like model.", "At a charge of +1, it has 4 Au at 2.93 to 2.98 Å and 8 Bi at 3.36 to 3.65 Å, where La had 4 Au at 3.16 Å and 8 Bi at 3.53 to 3.62 Å.", "Where Zr has a partly filled d or f shell, its levels are less sure, since its structures and spins come from semilocal functionals, and a hybrid too can misplace such a shell. Much of the conduction-band bottom lies on La, whose 4f levels r²SCAN+rVV10 misplaces, so the defect's levels are less sure than usual. At a charge of −1 the extra electrons spread widely from each of the search's usual starting structures that settled in PBEsol, whose conduction band lies too low. So four distorted starting structures were relaxed again at a k-point where that band lies 0.14 eV higher. None gave a settled structure with those electrons localised in the gap. A DX centre isn't ruled out."]}, "run_times": {"this_property": ["Our DFT code, r²SCAN DFPT permittivity and Born charges with their ground state (20 atoms, 5×5×5 k-mesh, further k-points of its own for the field's response): 3.4 min on 16 vCPUs (AMD EPYC).", "Our DFT code, RPA@r²SCAN dielectric matrix at one q-point with its ground state (20 atoms, 1 k-point, 2,302 empty bands, 100 eV screening cutoff): 92 s on 16 vCPUs (AMD EPYC).", "Our DFT code, DD-RSH-CAM single point (20 atoms, 3×3×3 k-mesh): 2.8 min on 16 vCPUs (AMD EPYC).", "Our DFT code, DD-RSH-CAM's screened stand-in single point with band energies (20 atoms, 3×3×3 k-mesh, bands at 3 k-points): 4.9 min on 16 vCPUs (AMD EPYC).", "Our DFT code, r²SCAN single point, 2 runs (20 atoms): 20 s (3×3×3 k-mesh) and 44 s (5×5×5 k-mesh) on 4 vCPUs (AMD EPYC).", "Our DFT code, r²SCAN single point with band energies, 2 runs (20 atoms, 4×4×4 k-mesh): 18 s (bands at 20 k-points) and 32 s (bands at 28 k-points) on 16 vCPUs (AMD EPYC).", "Our DFT code, r²SCAN single point with band energies (20 atoms, 4×4×4 k-mesh, bands at 12 k-points): 56 s on 4 vCPUs (AMD EPYC).", "Our DFT code, HSE06 single point with band energies (20 atoms, 3×3×3 k-mesh, bands at 3 k-points): 4.8 min on 16 vCPUs (AMD EPYC).", "Our DFT code, r²SCAN single point with band energies (20 atoms, 32 k-points, bands at 4 k-points): 32 s on 4 vCPUs (AMD EPYC).", "Our DFT code, r²SCAN DFPT Γ-point phonons, permittivity and Born charges with their ground state (20 atoms, 5×5×5 k-mesh, further k-points of its own for the field's response): 5.3 min on 16 vCPUs (AMD EPYC).", "pydefect, finite-size charge corrections, 10 runs: 2 to 3 s each on 4 vCPUs, summing to 22 s.", "Its runs, timed or not, include those on the perfect crystal, and the semilocal search for the defect's structures."]}}